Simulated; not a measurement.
{"formula": "Mn3CrSe6", "space_group": "R-3", "property": "band gap", "method": {"name": "HSE06, without phonons or spin–orbit coupling", "program": "dft", "known_error": "In our tests HSE06 and r²SCAN disagreed on which magnets are half-metals, as on Co₂MnSi and Co₂FeSi, and we have no test of one spin's gap against measurement."}, "notes": ["HSE06 exaggerates a metal's splitting of the spins, and can make a half-metal of one that really has no such gap, or no moments.", "The calculation keeps the crystal's symmetry, so it could miss a gap that needs orbitals or charges to order, or atoms to pair.", "The remaining notes are on the crystal's structure and ground state.", "Without a U, r²SCAN can turn an insulating sulfide or selenide with moments into a metal, as r²SCAN did GaV₄S₈ in our tests, though most such metals had no gap in HSE06 either.", "r²SCAN can give a metal moments that are too large, or that the real one lacks, and can choose the wrong order."], "caution": "The crystal's structure or ground state is in some doubt; see the notes after the results.", "structure": {"cell": {"a": 6.409, "c": 17.777}, "sites": [["Mn", "3a", 0, 0, 0], ["Mn", "6c", 0, 0, 0.325], ["Cr", "3b", 0, 0, 0.5], ["Se", "18f", 0.004, 0.3238, 0.5855]], "relaxed_in": "r²SCAN", "starting_structure": "a calculated one from the Alexandria database"}, "values": {"band_gap_eV": 0.0, "gap_of_one_spin_eV": 2.17}, "ground_state": {"method": "r²SCAN", "program": "dft", "energy_above_hull_meV_per_atom": 42, "band_gap_eV": 0.0, "magnetic_order": "ferromagnetic"}, "notes_on_the_results": {"notes": ["It is a half-metal in HSE06: the minority spin has a gap of 2.17 eV, with the Fermi level about 0.6 eV above the gap's lower edge.", "In r²SCAN it is a half-metal too.", "The remaining notes are on the crystal's structure and ground state.", "The Mn ions lie on a symmetry axis and, by a rough count from the net moment, may have their d level partly filled, and no run started from a Jahn–Teller distortion that alternates from ion to ion. So r²SCAN could have missed a gap that needs such a distortion, or an order of the orbitals or charges."]}, "run_times": {"this_property": ["HSE06 single point with band energies, 2 runs (10 atoms, 81 k-points, bands at 8 k-points, spin-polarised): 48 to 88 min each on 16 vCPUs.", "PBEsol+U single point, 6 runs (10 atoms, 16 k-points, spin-polarised): 5 to 12 s each on 4 vCPUs, summing to 53 s.", "PBEsol+U search for the lowest filling of the orbitals (10 atoms, 16 k-points, spin-polarised, light settings): 2.7 min on 4 vCPUs (Intel Xeon Platinum 8259CL).", "Together these used 37 vCPU-hours."]}}